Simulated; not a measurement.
{"formula": "Sn3TeS8", "space_group": "R-3m", "property": "dielectric response", "method": {"name": "r²SCAN perturbation theory for the field, and r²SCAN+rVV10 finite displacements for the vibrations, at 0 K", "program": "dft", "known_error": "In our tests against measurements, in r²SCAN, electronic permittivities of main-group and closed-shell compounds were typically 4% too high (65 crystals), and static ones from 20 to 40 were 16% off (20, mostly measured at room temperature)."}, "notes": ["In our tests on crystals that have gaps under 1.5 eV and no Pb or Bi, the electronic permittivity was up to 40% off.", "The indices and the reflectance, at normal incidence, hold well below the gap and above the vibrations, and the polarisability is by Clausius and Mossotti's relation. A single permittivity is a mean over directions, and the single index and the reflectance follow from the mean electronic permittivity. The principal indices are listed lowest first, and the birefringence is their spread.", "Tensors have x along a and y in the plane of a and b, and a Born tensor is that of the atom at its site's listed position, with a row for each direction of the field. An element's sites are numbered in the structure's order.", "The listed frequencies are harmonic, at Γ and transverse, with each degenerate set given once. Stability away from Γ wasn't calculated.", "The values leave out spin–orbit coupling.", "The remaining notes are on the crystal's structure and ground state.", "Without spin–orbit coupling, a narrow gap in r²SCAN+rVV10 of a compound of Sb, Te, Hg or Tl can be too wide as well as too narrow."], "caution": "Some of these results are doubtful; see the notes after them.", "structure": {"cell": {"a": 7.395, "c": 18.018}, "sites": [["Sn", "9d", 0.5, 0, 0.5], ["Te", "3b", 0, 0, 0.5], ["S", "6c", 0, 0, 0.2472], ["S", "18h", 0.1612, 0.8388, 0.0838]], "relaxed_in": "r²SCAN+rVV10", "starting_structure": "a calculated one from the Alexandria database"}, "values": {"static_permittivity": 25.5, "electronic_permittivity": 8.21, "ionic_permittivity": 17.3, "refractive_index": 2.87, "principal_refractive_indices": [2.281, 3.117, 3.117], "birefringence": 0.836, "reflectance_below_the_gap": 0.233, "electronic_polarisability_Å3_per_formula_unit": 48.0, "static_permittivity_tensor": [[35.4, 0, 0], [0, 35.4, 0], [0, 0, 5.61]], "electronic_permittivity_tensor": [[9.72, 0, 0], [0, 9.72, 0], [0, 0, 5.2]], "born_charges_e": [{"site": "Sn", "mean": 4.02, "tensor": [[6.32, 0, 0], [0, 4.4, 0.74], [0, 0.17, 1.36]]}, {"site": "Te", "mean": 4.9, "tensor": [[6.3, 0, 0], [0, 6.3, 0], [0, 0, 2.1]]}, {"site": "S1", "mean": -1.98, "tensor": [[-2.6, 0, 0], [0, -2.6, 0], [0, 0, -0.73]]}, {"site": "S2", "mean": -2.17, "tensor": [[-3.33, 0.82, -0.62], [0.82, -2.39, 0.36], [-0.28, 0.16, -0.78]]}], "infrared_active_frequencies_cm-1": [68, 69, 91, 134, 148, 178, 220, 248, 270, 301, 309, 339], "permittivity_that_each_adds": [1.37, 0.0, 0.94, 10.0, 0.01, 3.2, 1.58, 0.0, 0.0, 0.0, 0.0, 0.12], "other_optical_frequencies_cm-1": [96, 178, 185, 228, 238, 239, 250, 293, 300, 306], "highest_polar_longitudinal_frequency_cm-1": 351}, "ground_state": {"method": "r²SCAN+rVV10", "program": "dft", "energy_above_hull_meV_per_atom": 34, "magnetic_order": "none"}, "notes_on_the_results": {"notes": ["The least direct gap is only 1.47 eV in r²SCAN+rVV10, whose gaps are usually too narrow, so the electronic permittivity and the figures that grow with it may be too large. In our tests r²SCAN's ε∞ was 7% above measurement in GaAs, but 29% in Cu₂O, whose band edge has d states.", "Of the 17.3 that the ions add to the mean permittivity, 10.0 comes from the vibration at 134 cm⁻¹ (kinetic energy 66% S and 32% Sn), 3.20 from that at 178 cm⁻¹ (44% S, 35% Te and 21% Sn) and 1.58 from that at 220 cm⁻¹ (77% S and 23% Sn). The lowest vibration that adds 0.1 or more is at 68 cm⁻¹ (82% Sn and 16% S), and adds 1.37. The polar vibrations' mean frequency, weighted by what each adds and taken over inverse squares, is 125 cm⁻¹.", "The lowest optical vibration's kinetic energy is 82% Sn and 16% S, and the highest one's 66% S, 23% Sn and 10% Te.", "The structure's symmetry forbids piezoelectricity.", "The remaining notes are on the crystal's structure and ground state.", "The crystal's relaxation began in space group C2/m with 12 atoms in the primitive cell, and ended within 0.03 Å of the higher symmetry of space group R-3m."]}, "run_times": {"this_property": ["r²SCAN+rVV10 finite-difference Γ-point phonons with their ground state (12 atoms, 72 k-points): 1.7 min on 16 vCPUs (AMD EPYC).", "r²SCAN DFPT permittivity and Born charges with their ground state (12 atoms, 72 k-points, further k-points of its own for the field's response): 79 s on 16 vCPUs (AMD EPYC).", "Together these used 49 vCPU-minutes."]}}